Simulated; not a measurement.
{"formula": "Sm2Pd2Cd", "space_group": "P4/mbm", "property": "phonon-limited electrical resistivity", "method": {"name": "Harmonic phonons and their coupling to the electrons by linear response in r²SCAN, without spin–orbit coupling, and then the Boltzmann equation, whose result our own script scales to the converged plasma energy", "program": "our DFT code", "known_error": "In our tests it gave 0.35 to 1.6 times the measured resistivities of 37 compounds, and typically 0.85 times, but no crystal in those tests has 4f moments."}, "notes": ["The mesh of phonons stands for a supercell 13 Å wide. The electrons' smearing of 0.4 eV, with which the phonons were calculated, can hide a weak charge-density wave. For the sums over the Fermi surface, the phonons and their coupling were interpolated onto a much denser mesh.", "The resistivity that is given without an axis is the inverse of the conductivity's mean over directions, the mean free path is a mean too, and the plasma energy a root mean square.", "Spin fluctuations are left out, and if they are strong here they would add to the resistivity. The 4f moments of Sm, which would scatter the carriers too, are left out.", "In our tests on 20 superconductors, λ in r²SCAN was typically 1.5 times the value inferred from experiment.", "The remaining notes are on the crystal's structure and ground state.", "Sm is calculated as trivalent, with its 4f electrons held in the core, so their moment and levels are left out. Its PAW file is pslibrary's, regenerated with an added f projector that was set by agreement with VASP."], "caution": "Some of these results are doubtful; see the notes after them.", "values": {"resistivity_300K_microohm_cm": 42, "resistivity_by_axis_300K_microohm_cm": {"a": 38, "c": 53}, "resistivity_rise_300K_percent_per_K": 0.34, "resistivity_77K_microohm_cm": 9.0, "resistivity_of_8nm_wire_along_best_of_three_axes_300K_microohm_cm": 50, "current_weighted_mean_free_path_300K_nm": 4.6, "drude_lifetime_300K_fs": 8.1, "electronic_thermal_conductivity_by_wiedemann_franz_300K_W_per_m_K": 17, "plasma_energy_eV": 3.8, "plasma_energy_by_axis_eV": {"a": 3.9, "c": 3.5}, "root_mean_square_fermi_speed_1e6_m_per_s": 0.42, "states_of_both_spins_at_fermi_level_per_eV_per_atom": 0.7, "electron_phonon_coupling_lambda": 0.6, "transport_electron_phonon_coupling": 0.55, "phonon_energy_below_which_half_of_the_transport_coupling_lies_meV": 9.3, "phonon_energy_below_which_half_of_the_resistivity_at_77K_lies_meV": 9.0}, "structure": {"cell": {"a": 7.731, "c": 3.816}, "sites": [["Sm", "4g", 0.1738, 0.6738, 0], ["Pd", "4h", 0.3724, 0.8724, 0.5], ["Cd", "2b", 0, 0, 0.5]], "relaxed_in": "r²SCAN", "starting_structure": "a calculated one from the Materials Project"}, "ground_state": {"method": "r²SCAN", "program": "our DFT code", "energy_above_hull_meV_per_atom": 0, "magnetic_order_without_4f_moments": "none"}, "notes_on_the_results": {"notes": ["The density of states is averaged over much less than 0.1 eV, and a mean over that range differs from it.", "In μΩ cm, the resistivity is 1207 times the transport coupling, λ_tr, over the square of the plasma energy in eV, times 0.99 for how fully 300 K excites the phonons, and times 0.92 for the rest: the current favours the states that scatter least, and the bands change within kT of the Fermi level. The rise with temperature and the value at 77 K are by Ziman's formula, which at 77 K lay 10 to 80% above the full Boltzmann equation in our tests.", "The wire is a square one along a, the best of three directions at right angles, whose walls scatter every electron diffusely. Wires in other directions may differ: in our two tests on cubic metals, they gave up to 7% more in NiAl, and about twice as much in ReO₃.", "The mean free path isn't scaled to the converged plasma energy, and its convergence with the mesh for the Fermi surface wasn't checked. With an eighth of the points on the mesh for the Fermi surface, the resistivity comes out within 1%, and the wire's differs by 1%. The full mesh's density of states is within 3% of the converged one. The phonons' own mesh wasn't refined. At q = (0.5, 0, 0) and q = (0.5, 0, 0.5) in the reciprocal axes of the cell that is given, where a distortion would double the primitive cell, the phonons are merely interpolated, so an instability there could be missed."]}, "run_times": {"this_property": ["Our DFT code, r²SCAN single point, 2 runs (10 atoms): 7 s (54 k-points) and 27 s (400 k-points) on 4 vCPUs (AMD EPYC).", "Our DFT code, r²SCAN relaxation (10 atoms, 160 k-points, 4 steps): 27 s on 4 vCPUs (AMD EPYC).", "Our DFT code, r²SCAN relaxation (10 atoms, 400 k-points, 4 steps): 12 s on 16 vCPUs (AMD EPYC).", "Our DFT code, r²SCAN DFPT electron–phonon coupling with its ground state, Boltzmann resistivity and Eliashberg equations (10 atoms, 64 k-points, 8-point q-mesh, 1,728-point fine k- and q-mesh): 45 min on 60 vCPUs (Intel Xeon).", "Together these used 45 vCPU-hours."]}}